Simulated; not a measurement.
{"formula": "Ba2ScO4", "space_group": "I4/mmm", "property": "phonon-limited electrical resistivity", "method": {"name": "Harmonic phonons and their coupling to each spin's electrons by linear response in PBEsol, without spin–orbit coupling, and then the Boltzmann equation with the spins held in the ground state's order, whose result our own script scales to the converged plasma energies", "program": "dft", "known_error": "It leaves out magnons and disorder of the spins, and in our tests it gave 0.24 to 0.79 times the measured resistivities of seven magnets that are ordered at 300 K, and Fe's current a polarisation of 21%, against 77% measured in a film (arXiv:2412.20531)."}, "notes": ["The mesh of phonons stands for a supercell 12 Å wide.", "The current is shared between the spins by Ziman's formula, as if only phonons scattered, and no collision flipped a spin.", "Magnons and disorder of the spins are left out. They add to the resistivity and mix the two spins' currents, the more so the nearer the ordering temperature is, which isn't calculated here.", "A magnet's phonons are interpolated plainly, with no correction from the mesh for the Fermi surface, which can put λ a fifth or more off.", "These numbers are for spins that are held in order, which can itself make directions differ. If the real crystal orders only below 300 K, or not at all, then at 300 K its current isn't polarised, and any disordered moments may scatter more than the phonons do.", "It's in PBEsol since we don't run r²SCAN's linear response on magnets.", "The remaining notes are on the crystal's structure and ground state.", "r²SCAN can give a metal moments that are too large, or that the real one lacks, and can choose the wrong order."], "caution": "Some of these results are doubtful; see the notes after them.", "values": {"resistivity_300K_microohm_cm": 300, "resistivity_by_axis_300K_microohm_cm": {"a": 350, "c": 240}, "current_weighted_mean_free_path_300K_nm": 2.1, "currents_spin_polarisation_towards_the_majority_percent": -100, "carriers_by_spin": {"majority": {"has_next_to_no_states_at_fermi_level": true}, "minority": {"plasma_energy_eV": 1.6, "states_at_fermi_level_per_eV_per_atom": 0.86, "electron_phonon_coupling_lambda": 0.85, "transport_electron_phonon_coupling": 0.83}}}, "structure": {"cell": {"a": 4.175, "c": 13.335}, "sites": [["Ba", "4e", 0, 0, 0.3579], ["Sc", "2a", 0, 0, 0], ["O", "4c", 0, 0.5, 0], ["O", "4e", 0, 0, 0.1591]], "relaxed_in": "r²SCAN", "starting_structure": "a calculated one from the Open Quantum Materials Database"}, "ground_state": {"method": "r²SCAN", "program": "dft", "energy_above_hull_meV_per_atom": 57, "magnetic_order": "ferromagnetic"}, "notes_on_the_results": {"notes": ["The values aren't for the structure given, but for the one to which it relaxes again in PBEsol, where its volume is 2.9% smaller. The moments within its atoms' spheres are 6% below the ground state's, and its net moment is 1.00 μB per formula unit, against the ground state's 1.00.", "The resistivity that is given without an axis is the inverse of the conductivity's mean over directions, any mean free path is a mean too, and each plasma energy a root mean square. The mean free path is so short that a real crystal's resistivity would begin to saturate.", "Any mean free path isn't scaled to the converged plasma energies, and its convergence wasn't checked. With an eighth of the points on the mesh for the Fermi surface, the resistivity differs by up to 22%. For any spin that carries much of the current, the full mesh's density of states is within 3% of the converged one. The phonons' own mesh wasn't refined. At q = (0.5, 0, 0.5) in the reciprocal axes of the cell that is given, where a distortion would double the primitive cell, the phonons are merely interpolated, so an instability there could be missed.", "The remaining notes are on the crystal's structure and ground state.", "The crystal's carriers and moments are those of holes in its anions' p bands. A functional without exact exchange spreads such holes too far, and so can a hybrid on the same symmetric structure. A real crystal would probably trap them, on single anions or in bonds between two, and not be a magnetic metal."]}, "run_times": {"this_property": ["PBEsol single point, 2 runs (7 atoms, spin-polarised): 7 s (72 k-points) and 18 s (800 k-points) on 4 vCPUs (Intel Xeon).", "PBEsol relaxation (7 atoms, 400 k-points, spin-polarised, 6 steps): 19 s on 4 vCPUs (Intel Xeon).", "PBEsol DFPT electron–phonon coupling with its ground state and Boltzmann resistivity (7 atoms, 432 k-points, 16-point q-mesh, 8,192-point fine k- and q-mesh, spin-polarised): 11 min on 60 vCPUs (Intel Xeon).", "Together these used 11 vCPU-hours."]}}